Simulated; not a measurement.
{"formula": "PdPb2", "space_group": "I4/mcm", "property": "relaxed structure and ground state", "method": {"name": "r²SCAN+rVV10", "program": "dft", "spin_orbit_shift_from": {"band gap": "r²SCAN+rVV10+SOC", "formation energy": "r²SCAN+rVV10+SOC"}, "in_general": "The crystal is relaxed with density functional theory in a plane-wave PAW code, using r²SCAN+rVV10, with spin. That is r²SCAN, a meta-GGA functional, with the nonlocal rVV10 term for dispersion forces. DFT starts from a learned potential's guess (PET-MAD or PET-OMat) where that lies near the starting structure, and from the starting structure too where the guess goes far. A few collinear magnetic orders are tried wherever a moment survives, and the relaxation keeps the starting symmetry unless such an order lowers it. All this is at 0 K, for perfectly ordered crystals, without zero-point energy, spin–orbit coupling or a Hubbard U."}, "structure": {"cell": {"a": 6.885, "c": 5.862}, "sites": [["Pd", "4a", 0, 0, 0.25], ["Pb", "8h", 0.1632, 0.6632, 0]], "relaxed_in": "r²SCAN+rVV10", "starting_structure": "a measured one from the Crystallography Open Database", "before_relaxation": {"space_group": "I4/mcm", "cell": {"a": 6.865, "c": 5.844}, "sites": [["Pd", "4a", 0, 0, 0.25], ["Pb", "8h", 0.1636, 0.6636, 0]]}}, "values": {"volume_Å3_per_atom": 23.15, "density_g_per_cm3": 12.45, "formation_energy_eV_per_atom": -0.225, "cohesive_energy_eV_per_atom": 3.78, "band_gap_eV": 0.0, "formation_energy_with_spin_orbit_eV_per_atom": -0.198, "band_gap_with_spin_orbit_eV": 0.0, "magnetic_order": "none"}, "measured": ["Measured at an unlisted temperature: a = 6.865 Å and c = 5.844 Å (Havinga et al., Journal of the Less-Common Metals 27, 169, 1972; COD 1524520). The relaxed volume is 0.9% larger. In the measured cell, the relaxed fractional coordinates put every atom within 0.01 Å of its measured place."], "notes_on_the_results": {"notes": ["Relaxed PdPb₂: space group I4/mcm, 6 atoms in the primitive cell, 23.15 Å³ per atom, 12.45 g/cm³", "Neighbours: Pd has 2 Pd at 2.93 Å and 8 Pb at 2.96 Å. Pb has 4 Pd at 2.96 Å and 11 Pb at 3.18 to 3.69 Å.", "Formation energy: −0.225 eV per atom, from fcc Pd (space group Fm-3m, ferromagnetic in r²SCAN+rVV10, unlike the real metal; the moments lower it by about 10 meV per atom) and fcc Pb (space group Fm-3m).", "Magnetism: no moments. No lower state came from starting with parallel or opposed spins.", "Band gap (r²SCAN+rVV10): none, so it is a metal. The density of states at the Fermi level, averaged over about 0.1 eV, is 0.49 per eV per atom.", "In r²SCAN+rVV10 it is a metal with spin–orbit coupling and without it. The coupling raises the density of states at the Fermi level by 0.01 per eV per atom, to 0.50.", "In r²SCAN+rVV10 the coupling raises the formation energy by 0.027 eV per atom, to −0.198."]}, "run_times": {"this_calculation": ["r²SCAN+rVV10 single point, 11 runs: from 4 s (6 atoms, 4×4×4 k-mesh, spin-polarised) to 24 s (12 atoms, 108 k-points, spin-polarised, light settings) on 4 vCPUs, summing to 2.1 min.", "r²SCAN+rVV10 relaxation (6 atoms, 256 k-points, 5 steps): 11 s on 4 vCPUs (Intel Xeon 6975P-C).", "r²SCAN+rVV10 single point with band energies (6 atoms, 7×7×7 k-mesh, bands at 150 k-points): 12 s on 4 vCPUs (AMD EPYC).", "r²SCAN+rVV10 single point with density of states (6 atoms, 5×5×5 k-mesh, 10×10×10 k-mesh for the density of states): 9 s on 4 vCPUs (AMD EPYC).", "r²SCAN+rVV10+SOC single point with density of states (6 atoms, 5×5×5 k-mesh, 10×10×10 k-mesh for the density of states): 29 s on 4 vCPUs (Intel Xeon 6975P-C).", "Together these used 12 vCPU-minutes."]}}